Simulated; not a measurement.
{"formula": "FeB2", "space_group": "Pnma", "property": "shifts of the vibrations at Γ with pressure", "method": {"name": "harmonic modes at Γ, from force constants by perturbation theory in r²SCAN, in cells with 2% less and more volume, with the shape and atoms relaxed", "program": "The DFT code, with our own scripts for the modes and their slopes", "known_error": "In our tests on 14 insulators without moments, half of 62 measured slopes, all under 10 cm⁻¹ per GPa, were met within 0.4, and nine in ten within 1.1."}, "notes": ["A Grüneisen parameter is −d ln ν/d ln V, and a slope is that times the frequency over the bulk modulus, both at zero pressure and 0 K.", "Polar modes are taken at their transverse frequencies.", "In our tests, two codes' Grüneisen parameters differed by up to 0.15 for lines above 170 cm⁻¹, and mostly by up to 0.4 for those from 90 to 150, and none under 90 was compared.", "The remaining notes are on the crystal's structure and ground state.", "r²SCAN puts the magnetic metals Cr, Fe and Co too low in energy beside many of their compounds, so one that has been made can seem unstable, most of all where that element is among its competing phases.", "In an intermetallic compound, boride, carbide or silicide of a transition metal, the gap in r²SCAN can be too wide as well as too narrow."], "values": {"highest_mode_slope_cm-1_per_GPa": 3.1, "highest_mode_gruneisen_parameter": 1.08, "least_gruneisen_parameter_of_modes_from_50_cm-1": 0.73, "modes": [{"frequency_cm-1": 247, "symmetry": "Au", "allowed_in": "neither Raman nor infrared", "gruneisen_parameter": 2.15, "slope_cm-1_per_GPa": 1.6, "kinetic_energy_and_motion": "Fe 94%"}, {"frequency_cm-1": 258, "symmetry": "B3u", "allowed_in": "infrared", "gruneisen_parameter": 1.29, "slope_cm-1_per_GPa": 1.0, "kinetic_energy_and_motion": "Fe 69%, B 31%"}, {"frequency_cm-1": 270, "symmetry": "Ag", "allowed_in": "Raman", "gruneisen_parameter": 1.98, "slope_cm-1_per_GPa": 1.6, "kinetic_energy_and_motion": "Fe 99%"}, {"frequency_cm-1": 316, "symmetry": "B2g", "allowed_in": "Raman", "gruneisen_parameter": 1.15, "slope_cm-1_per_GPa": 1.1, "kinetic_energy_and_motion": "Fe 91%"}, {"frequency_cm-1": 317, "symmetry": "B2u", "allowed_in": "infrared", "gruneisen_parameter": 2.77, "slope_cm-1_per_GPa": 2.7, "kinetic_energy_and_motion": "B 91%"}, {"frequency_cm-1": 379, "symmetry": "Ag", "allowed_in": "Raman", "gruneisen_parameter": 1.31, "slope_cm-1_per_GPa": 1.5, "kinetic_energy_and_motion": "Fe 99%"}, {"frequency_cm-1": 380, "symmetry": "B1g", "allowed_in": "Raman", "gruneisen_parameter": 1.41, "slope_cm-1_per_GPa": 1.6, "kinetic_energy_and_motion": "Fe 69%, B 31%"}, {"frequency_cm-1": 397, "symmetry": "B1u", "allowed_in": "infrared", "gruneisen_parameter": 1.1, "slope_cm-1_per_GPa": 1.3, "kinetic_energy_and_motion": "Fe 61%, B 39%"}, {"frequency_cm-1": 402, "symmetry": "Au", "allowed_in": "neither Raman nor infrared", "gruneisen_parameter": 0.73, "slope_cm-1_per_GPa": 0.9, "kinetic_energy_and_motion": "B 100%"}, {"frequency_cm-1": 414, "symmetry": "B3g", "allowed_in": "Raman", "gruneisen_parameter": 1.79, "slope_cm-1_per_GPa": 2.3, "kinetic_energy_and_motion": "Fe 83%, B 17%"}, {"frequency_cm-1": 419, "symmetry": "B2g", "allowed_in": "Raman", "gruneisen_parameter": 1.52, "slope_cm-1_per_GPa": 2.0, "kinetic_energy_and_motion": "Fe 96%"}, {"frequency_cm-1": 434, "symmetry": "B3g", "allowed_in": "Raman", "gruneisen_parameter": 1.38, "slope_cm-1_per_GPa": 1.8, "kinetic_energy_and_motion": "B 85%, Fe 15%"}, {"frequency_cm-1": 436, "symmetry": "B3u", "allowed_in": "infrared", "gruneisen_parameter": 1.98, "slope_cm-1_per_GPa": 2.6, "kinetic_energy_and_motion": "B 63%, Fe 37%"}, {"frequency_cm-1": 450, "symmetry": "B1u", "allowed_in": "infrared", "gruneisen_parameter": 1.61, "slope_cm-1_per_GPa": 2.2, "kinetic_energy_and_motion": "B 52%, Fe 48%"}, {"frequency_cm-1": 455, "symmetry": "B2u", "allowed_in": "infrared", "gruneisen_parameter": 1.59, "slope_cm-1_per_GPa": 2.2, "kinetic_energy_and_motion": "B 96%"}, {"frequency_cm-1": 458, "symmetry": "Au", "allowed_in": "neither Raman nor infrared", "gruneisen_parameter": 1.81, "slope_cm-1_per_GPa": 2.5, "kinetic_energy_and_motion": "B 98%"}, {"frequency_cm-1": 490, "symmetry": "B1g", "allowed_in": "Raman", "gruneisen_parameter": 1.5, "slope_cm-1_per_GPa": 2.2, "kinetic_energy_and_motion": "B 71%, Fe 29%"}, {"frequency_cm-1": 496, "symmetry": "Ag", "allowed_in": "Raman", "gruneisen_parameter": 1.72, "slope_cm-1_per_GPa": 2.6, "kinetic_energy_and_motion": "B 99%"}, {"frequency_cm-1": 537, "symmetry": "B2g", "allowed_in": "Raman", "gruneisen_parameter": 2.06, "slope_cm-1_per_GPa": 3.4, "kinetic_energy_and_motion": "B 88%"}, {"frequency_cm-1": 543, "symmetry": "B3u", "allowed_in": "infrared", "gruneisen_parameter": 2.15, "slope_cm-1_per_GPa": 3.6, "kinetic_energy_and_motion": "B 79%, Fe 21%"}, {"frequency_cm-1": 554, "symmetry": "B1u", "allowed_in": "infrared", "gruneisen_parameter": 1.95, "slope_cm-1_per_GPa": 3.3, "kinetic_energy_and_motion": "B 83%, Fe 17%"}, {"frequency_cm-1": 556, "symmetry": "B3g", "allowed_in": "Raman", "gruneisen_parameter": 1.64, "slope_cm-1_per_GPa": 2.8, "kinetic_energy_and_motion": "B 100%"}, {"frequency_cm-1": 563, "symmetry": "B1g", "allowed_in": "Raman", "gruneisen_parameter": 1.29, "slope_cm-1_per_GPa": 2.2, "kinetic_energy_and_motion": "B 100%; stretches B–B"}, {"frequency_cm-1": 579, "symmetry": "Ag", "allowed_in": "Raman", "gruneisen_parameter": 1.49, "slope_cm-1_per_GPa": 2.6, "kinetic_energy_and_motion": "B 98%; stretches B–B"}, {"frequency_cm-1": 624, "symmetry": "B2u", "allowed_in": "infrared", "gruneisen_parameter": 1.6, "slope_cm-1_per_GPa": 3.1, "kinetic_energy_and_motion": "B 85%"}, {"frequency_cm-1": 640, "symmetry": "Au", "allowed_in": "neither Raman nor infrared", "gruneisen_parameter": 1.33, "slope_cm-1_per_GPa": 2.6, "kinetic_energy_and_motion": "B 97%"}, {"frequency_cm-1": 697, "symmetry": "B1g", "allowed_in": "Raman", "gruneisen_parameter": 1.09, "slope_cm-1_per_GPa": 2.3, "kinetic_energy_and_motion": "B 98%"}, {"frequency_cm-1": 706, "symmetry": "B3g", "allowed_in": "Raman", "gruneisen_parameter": 1.12, "slope_cm-1_per_GPa": 2.4, "kinetic_energy_and_motion": "B 98%; stretches B–B"}, {"frequency_cm-1": 710, "symmetry": "B2g", "allowed_in": "Raman", "gruneisen_parameter": 1.24, "slope_cm-1_per_GPa": 2.7, "kinetic_energy_and_motion": "B 100%; stretches B–B"}, {"frequency_cm-1": 852, "symmetry": "B1u", "allowed_in": "infrared", "gruneisen_parameter": 1.14, "slope_cm-1_per_GPa": 3.0, "kinetic_energy_and_motion": "B 98%; stretches B–B"}, {"frequency_cm-1": 883, "symmetry": "Ag", "allowed_in": "Raman", "gruneisen_parameter": 1.04, "slope_cm-1_per_GPa": 2.8, "kinetic_energy_and_motion": "B 100%; stretches B–B"}, {"frequency_cm-1": 910, "symmetry": "B2g", "allowed_in": "Raman", "gruneisen_parameter": 1.06, "slope_cm-1_per_GPa": 3.0, "kinetic_energy_and_motion": "B 99%; stretches B–B"}, {"frequency_cm-1": 947, "symmetry": "B3u", "allowed_in": "infrared", "gruneisen_parameter": 1.08, "slope_cm-1_per_GPa": 3.1, "kinetic_energy_and_motion": "B 99%; stretches B–B"}], "bulk_modulus_GPa": 325, "percent_change_of_axes_for_1_percent_of_volume": {"a": 0.34, "b": 0.27, "c": 0.38}}, "structure": {"cell": {"a": 4.788, "b": 4.775, "c": 3.714}, "sites": [["Fe", "4c", 0.0194, 0.25, 0.1248], ["B", "8d", 0.1615, 0.0687, 0.607]], "relaxed_in": "r²SCAN", "starting_structure": "a calculated one from the Materials Project"}, "ground_state": {"method": "r²SCAN", "program": "dft", "energy_above_hull_meV_per_atom": 40, "magnetic_order": "none"}, "notes_on_the_results": {"notes": ["A separate calculation of its harmonic spectrum, by frozen waves, found no imaginary mode at its own wavevectors."]}, "run_times": {"this_property": ["r²SCAN relaxation in a fixed cell, 6 runs (12 atoms, 432 k-points): from 7 s (2 steps) to 10 s (4 steps) on 16 vCPUs (AMD EPYC), summing to 48 s.", "r²SCAN DFPT Γ-point phonons with their ground state, 3 runs (12 atoms, 432 k-points): 29 to 51 s each on 16 vCPUs (Intel Xeon), summing to 2.0 min.", "Together these used 46 vCPU-minutes."]}}